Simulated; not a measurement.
{"formula": "K3TaPo2Se2", "space_group": "Fmm2", "property": "electric field gradients and quadrupole couplings", "method": {"name": "r²SCAN+rVV10", "program": "dft", "known_error": "In our tests on 74 crystals, 83 quadrupole couplings of various elements lay typically 10% from the measured ones, and within 25% four times in five, though small ones can be far off."}, "notes": ["The gradients are for atoms at rest. Vzz is the tensor's principal value of largest size. A coupling is the size of eQVzz/h, for the isotope's tabulated quadrupole moment Q (Stone, IAEA, INDC(NDS)-0833, 2021). A site's number counts its element's sites in the structure's order.", "Spin–orbit coupling is left out, which can move the gradients at and beside Ta and Po. In our tests it moved some heavy elements' by next to nothing, and Bi's in Bi₂Se₃ by over half.", "We haven't compared a gradient at Po with measurement, so the known error doesn't cover it.", "The remaining notes are on the crystal's structure and ground state.", "Nearly all the compounds of Po from which the hull is built are copies of like elements' compounds, so a missing competing phase is likelier than usual.", "Without spin–orbit coupling, the gap in r²SCAN+rVV10 of a compound of Pb, Bi or Po can be far wider than the real one, as it is in PbTe and Bi₂Te₃.", "With spin–orbit coupling a gap in r²SCAN+rVV10 is usually too narrow, so it needn't be nearer the real one than the gap without."], "caution": "Some of these results are doubtful; see the notes after them.", "values": {"sites": {"K1": {"Vzz_1e21_V_per_m2": -1.8, "asymmetry": 0.31, "Vzz_axis": "along c", "isotope": "39K", "quadrupole_coupling_size_MHz": 2.63, "highest_NQR_line_MHz": 1.33}, "K2": {"Vzz_1e21_V_per_m2": -1.59, "asymmetry": 0.1, "Vzz_axis": "at 29° to its shortest bond (to Se)", "isotope": "39K", "quadrupole_coupling_size_MHz": 2.32, "highest_NQR_line_MHz": 1.16}, "Ta": {"Vzz_1e21_V_per_m2": -7.06, "asymmetry": 0.34, "isotope": "181Ta", "quadrupole_coupling_size_MHz": 541, "highest_NQR_line_MHz": 115}, "Po": {"Vzz_1e21_V_per_m2": -19.2, "asymmetry": 0.91}, "Se": {"Vzz_1e21_V_per_m2": -2.98, "asymmetry": 0.63}}}, "structure": {"cell": {"a": 11.049, "b": 12.301, "c": 8.581}, "sites": [["K", "4a", 0, 0, 0], ["K", "8b", 0.25, 0.25, 0.0915], ["Ta", "4a", 0, 0, 0.5222], ["Po", "8c", 0, 0.1841, 0.3432], ["Se", "8d", 0.1752, 0, 0.6829]], "relaxed_in": "r²SCAN+rVV10", "starting_structure": "a guess, made by putting other elements into another crystal's structure, with its cell estimated from like compounds, by learned potentials and a fit to DFT's volumes"}, "ground_state": {"method": "r²SCAN+rVV10", "program": "dft", "energy_above_hull_meV_per_atom": 38, "magnetic_order": "none"}, "notes_on_the_results": {"notes": ["Where the asymmetry is near 1, Vzz's sign and axis say little."]}, "run_times": {"this_property": ["r²SCAN+rVV10 single point with electric field gradients (8 atoms, 189 k-points): 63 s on 4 vCPUs (Intel Xeon)."]}}